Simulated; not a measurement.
{"formula": "CaAl2O4", "space_group": "P2_1/m", "property": "point defect", "of": {"defect": "interstitial Ca"}, "method": {"name": "HSE06 supercell at one k-point, with the atoms held where r²SCAN left them after a search in PBEsol, and corrected for its size", "program": "VASP 6.6.1, with our DFT code for the band gap and the permittivities, and pydefect 0.10.1 for the correction", "known_error": "This sort of defect wasn't checked systematically, but donors' levels deeper than 0.1 eV were 0.3 eV from measured ones on average, and anion vacancies' 0.5 eV."}, "notes": ["Charges from +2 to 0 were calculated, in a supercell of 112 atoms whose images lie 11.0 Å apart. There, at one mean-value k-point, away from Γ, VASP relaxed six defect structures with PBEsol, and then, with r²SCAN, the best at each charge that the defect held. A relaxation stops, often at its first step in the second functional, once it is predicted to gain under 4 meV more in the first or 8 meV in the second, and that gain is counted. One that runs out of steps may have up to 50 meV left. The size correction (after Kumagai and Oba) uses a static permittivity of 8.9 to 10.4 by axis.", "Only its likeliest places were calculated, so a lower one may have been missed. Only the nearest neighbours are listed, so longer bonds may be left out.", "The remaining notes are on the crystal's structure and ground state.", "The gap in r²SCAN is typically 20 to 30% too narrow, by our tests."], "caution": "Some of these results are doubtful; see the notes after them.", "structure": {"cell": {"a": 5.559, "b": 3.762, "c": 7.052, "beta": 101.4}, "sites": [["Ca", "2e", 0.2312, 0.25, 0.4282], ["Al", "2e", 0.3464, 0.25, 0.8712], ["Al", "2e", 0.8442, 0.25, 0.8877], ["O", "2e", 0.0424, 0.25, 0.6969], ["O", "2e", 0.1433, 0.25, 0.0746], ["O", "2e", 0.5568, 0.25, 0.6934], ["O", "2e", 0.6421, 0.25, 0.0715]], "relaxed_in": "r²SCAN", "starting_structure": "a calculated one from the Materials Project"}, "values": {"host_band_gap_eV": 6.88, "stable_charges": [2, 1, 0], "further_charges_may_be_stable": true, "transition_levels": [{"charges": "+2/+1", "above_valence_band_eV": 6.04, "below_conduction_band_eV": 0.84}, {"charges": "+1/0", "above_valence_band_eV": 6.24, "below_conduction_band_eV": 0.65}]}, "ground_state": {"method": "r²SCAN", "program": "our DFT code", "energy_above_hull_meV_per_atom": 0, "magnetic_order": "none"}, "notes_on_the_results": {"notes": ["VASP then ran HSE06 on three of the defect's structures and on the perfect cell, with the atoms held. Those are the states that were stable in r²SCAN or might become so, and the hybrid hasn't tested any other charge. The valence-band top is the perfect cell's highest level, moved by r²SCAN's step from its k-point to the true top, and the gap of 6.9 eV is HSE06's by our DFT code.", "As the Fermi level rises through the gap, the defect's charge goes from +2 to +1, then 0. (+2/+1) lies 6.04 eV above the valence-band top and 0.84 eV below the conduction-band bottom. (+1/0) lies 6.24 eV above the valence-band top and 0.65 eV below the conduction-band bottom. No negative state was found to be stable in the gap.", "Counting from the valence-band top, the study from r²SCAN's energies, in the same gap, has (+2/+1) at 5.23 eV; (+1/0) not settled. That study's energy at a charge of +1 isn't plain r²SCAN's, whose self-interaction tends to spread a carrier. The trapped electron's energy is taken from its orbital, as calculated in the same structure without that carrier.", "At a charge of +2, it has 7 O at 2.20 to 2.44 Å and 2 Ca at 2.61 Å. At a charge of +1, with one unpaired electron and 52% of the atoms' spin on one Ca, it has 7 O at 2.23 to 2.46 Å and 2 Ca at 2.56 Å. At a charge of 0, it has 5 O at 2.17 to 2.54 Å, and one Ca atom has moved 1.4 Å away from it.", "With self-interaction taken out, the study in r²SCAN traps an electron 1.66 eV from the conduction-band bottom, at a charge of +1. Methods can differ by half an eV or more on such a carrier, even on one structure.", "No run was made at a negative charge, since the search stops where PBEsol shows no level of the defect's own for more electrons, so such a state isn't ruled out.", "The charge +1 is stable by only 0.10 eV, which is within this method's error, so it may not be stable at all. HSE06 often makes so wide a gap too narrow, by a few tenths of an eV or, in the widest, by over 2 eV, so levels may lie further from one edge or both than is given, and one just inside the true gap may be missed."]}, "run_times": {"this_property": ["Our DFT code, r²SCAN single point (14 atoms, 60 k-points): 4 s on 4 vCPUs (AMD EPYC).", "Our DFT code, HSE06 single point with band energies (14 atoms, 36 k-points, bands at 4 k-points): 27 s on 16 vCPUs (AMD EPYC).", "Our DFT code, r²SCAN single point with band energies (14 atoms, 128 k-points, bands at 4 k-points): 10 s on 4 vCPUs (AMD EPYC).", "Our DFT code, r²SCAN DFPT Γ-point phonons, permittivity and Born charges with their ground state (14 atoms, 60 k-points, further k-points of its own for the field's response): 17 s on 16 vCPUs (AMD EPYC).", "pydefect, finite-size charge corrections, 14 runs: 2 to 4 s each on 4 vCPUs (AMD EPYC), summing to 36 s.", "Its runs, timed or not, include those on the perfect crystal, and the semilocal search for the defect's structures."]}}